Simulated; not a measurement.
{"formula": "La2GaN3", "space_group": "C2/c", "property": "Seebeck coefficient against doping and temperature", "of": {"carriers": "electrons"}, "method": {"name": "Boltzmann equation at a constant relaxation time, on HSE06's bands with spin–orbit coupling, as our own script fitted them to its levels and r²SCAN's", "program": "The DFT code and BoltzTraP2 26.3.1", "known_error": "In our only tests with gaps over 1 eV in r²SCAN, on three oxides and TiCoSb, whose gaps reach 2.2 eV, it fell short of all 14 measured coefficients, typically by a third. Our checks add no k-points between the lines that a note describes, so a value can occasionally be off by several times what they show, above all where many bands cross near an edge, as in a supercell."}, "notes": ["Each mass is that of one parabolic band with as many electrons and the same conductivity or Seebeck coefficient.", "The values without an axis are for grains of all orientations side by side. In so low a symmetry the axes are the conductivity's principal ones, which are found anew at each doping and temperature.", "While one sign of carrier conducts, the coefficient depends on how the relaxation time changes with energy, and not on its length. The second set of values has scattering in proportion to the density of states, which in doped crystals missed measurements by more, nearly always falling short, and sometimes had the wrong sign.", "The highest power factor is sought among the dopings of 10¹⁷ to 10²¹ per cm³ that give the coefficient the carriers' own sign, and leave the Fermi level within 0.5 eV of the gap.", "Doping only moves the Fermi level in the static crystal's bands, which is crude at 10²¹ per cm³. Phonon drag and polarons are left out, and whether the crystal can be so doped or so heated isn't calculated.", "The remaining notes are on the crystal's structure and ground state.", "The gap in r²SCAN is typically 20 to 30% too narrow, by our tests."], "structure": {"cell": {"a": 5.714, "b": 10.932, "c": 11.993, "beta": 93.48}, "sites": [["La", "8f", 0.2391, 0.1053, 0.4252], ["La", "8f", 0.2395, 0.2068, 0.8491], ["Ga", "8f", 0.2308, 0.4985, 0.3372], ["N", "4e", 0, 0.5982, 0.25], ["N", "4e", 0, 0.9926, 0.25], ["N", "8f", 0.1741, 0.3229, 0.3703], ["N", "8f", 0.2176, 0.1005, 0.0286]], "relaxed_in": "r²SCAN", "starting_structure": "a calculated one from the Materials Project"}, "values": {"net_doping_per_cm3": [1e+18, 1e+19, 1e+20, 1e+21], "seebeck_coefficient_microvolt_per_K": {"300 K": [-525, -331, -164, -54], "600 K": [-642, -444, -255, -102], "900 K": [-704, -506, -311, -138]}, "seebeck_coefficient_with_scattering_by_density_of_states_microvolt_per_K": {"300 K": [-448, -253, -92, -33], "600 K": [-561, -364, -182, -65], "900 K": [-630, -432, -242, -91]}, "seebeck_coefficient_by_axis_microvolt_per_K": {"best conducting": {"300 K": [-517, -323, -182, -53], "600 K": [-645, -448, -263, -109], "900 K": [-711, -513, -313, -144]}, "second": {"300 K": [-544, -354, -159, -60], "600 K": [-655, -457, -260, -99], "900 K": [-707, -509, -319, -134]}, "third": {"300 K": [-516, -315, -140, -42], "600 K": [-611, -414, -227, -90], "900 K": [-680, -483, -290, -135]}}, "conductivity_over_relaxation_time_1e18_per_ohm_m_s": {"300 K": [0.03, 0.29, 2.7, 22], "600 K": [0.026, 0.26, 2.5, 22], "900 K": [0.024, 0.24, 2.3, 21]}, "conductivity_over_relaxation_time_by_axis_1e18_per_ohm_m_s": {"best conducting": {"300 K": [0.037, 0.36, 3.2, 28], "600 K": [0.031, 0.31, 3.1, 28], "900 K": [0.029, 0.29, 2.9, 28]}, "second": {"300 K": [0.03, 0.3, 3.2, 28], "600 K": [0.03, 0.3, 3.0, 28], "900 K": [0.029, 0.29, 2.9, 27]}, "third": {"300 K": [0.023, 0.23, 1.8, 10], "600 K": [0.016, 0.16, 1.5, 10], "900 K": [0.013, 0.13, 1.2, 9.9]}}, "fermi_level_above_the_conduction_band_bottom_eV": {"300 K": [-0.09, -0.03, 0.05, 0.21], "600 K": [-0.25, -0.13, 0.0, 0.2], "900 K": [-0.43, -0.25, -0.06, 0.18]}, "conductivity_mass_in_electron_masses": {"300 K": [0.95, 0.96, 1.0, 1.3], "600 K": [1.1, 1.1, 1.1, 1.3], "900 K": [1.2, 1.2, 1.2, 1.3]}, "seebeck_mass_in_electron_masses": {"300 K": [1.3, 1.3, 1.5, 1.8], "600 K": [1.6, 1.6, 1.6, 1.8], "900 K": [1.7, 1.7, 1.7, 1.8]}, "highest_power_factor_over_relaxation_time_1e10_W_per_m_K2_s": {"300 K": 8.1, "600 K": 23, "900 K": 41}, "doping_at_that_power_factor_per_cm3": {"300 K": 2e+20, "600 K": 6e+20, "900 K": 1e+21}, "seebeck_coefficient_at_that_power_factor_microvolt_per_K": {"300 K": -118, "600 K": -127, "900 K": -141}, "gap_of_these_bands_eV": 2.62}, "ground_state": {"method": "r²SCAN", "program": "dft", "energy_above_hull_meV_per_atom": 0, "magnetic_order": "none"}, "notes_on_the_results": {"notes": ["The bands are r²SCAN's, corrected by a fit to HSE06's own levels at 48 k-points. Near the edges the fit misses a point that is left out of it by about 7 meV, on average.", "The bands have a gap of 2.62 eV, against a gap of 2.08 eV in r²SCAN with spin–orbit coupling. HSE06 places f bands only roughly, so these results would be unreliable if the narrow f bands of La lay near a band edge, which this calculation doesn't tell.", "Within 0.3 eV of their bottom, the conduction bands have minima at the zone-boundary point k = (0, 1, 0) (one valley), at the zone-boundary point k = (0, 1, 0) (one valley, 0.06 eV higher) and at a point near k = (0.01, 0.99, 0.25) (2 valleys, 0.16 eV higher). Here k is in the reciprocal axes of the conventional cell. Valleys with a barrier of under 15 meV between them count as one. Where two bands cross, the interpolation can make the crossing look like a valley.", "The sums count the calculated bands' states within 1.2 eV of the band edges, with BoltzTraP2's limit on the Fermi function's argument (fd._FD_XMAX) set to 60. For the second set, our script finds the mean squared velocity at each energy in bins of 0.005 meV, on up to eight randomly shifted k-meshes.", "BoltzTraP2 interpolated the bands from 1,189 k-points that symmetry leaves distinct, and misses further points near the edges by about 1 meV. The crystal's lattice planes lie up to 12.0 Å apart, so each k-point near a band edge was put on a line of 16 across the zone, at right angles to those planes. As a check, the sums were repeated with lines of half as many, and with a Fourier series that is smoother from one line to the next, each time with other random shifts. That changes the given tables of Seebeck coefficients and conductivities by 3% or less, with a coefficient's size taken as at least 86 μV/K and at most 500."]}, "run_times": {"this_property": ["r²SCAN+SOC single point with band energies, 7 runs (24 atoms, 30 k-points): from 21 s (bands at 6 k-points) to 65 s (bands at 49 k-points) on 16 vCPUs (AMD EPYC), summing to 5.8 min.", "Gaussian-process model of a hybrid's correction to the bands, 4 runs: 2 to 3 s each on 4 vCPUs (AMD EPYC), summing to 10 s.", "HSE06+SOC single point with band energies, 6 runs (24 atoms, 12 k-points, light settings): from 67 s to 89 s (both of those: bands at 6 k-points) on 32 vCPUs (AMD EPYC), summing to 7.6 min.", "r²SCAN+SOC single point with band energies, 14 runs (24 atoms, 30 k-points): from 99 s to 7.3 min (both of those: bands at 72 k-points) on 16 vCPUs (Intel Xeon), summing to 56 min.", "BoltzTraP2, band interpolation and Boltzmann transport, 3 runs (24 atoms, 19 bands): from 29 s (601 irreducible k-points) to 47 s (1,189 irreducible k-points) on 4 vCPUs (AMD EPYC), summing to 1.9 min.", "BoltzTraP2, band interpolation and search for valleys (24 atoms, 19 bands, 196 irreducible k-points): 3 s on 4 vCPUs (AMD EPYC).", "Together these used 21 vCPU-hours."]}}